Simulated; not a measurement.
{"material": "amorphous Ti₅₇Nb₄₃ oxide", "family": "optical oxide films and glasses", "design": {"base": "Nb", "second": "Ti", "second_percent": 57, "third": null, "third_percent": 0, "fourth": null, "fourth_percent": 0}, "nominal_atomic_percent": {"Nb": 13.37, "O": 68.9, "Ti": 17.73}, "method": "One cell of this glass, which learned potentials quenched from the melt and DFT then relaxed. One cell's values scatter about the glass's. Springs kept the hot anions from pairing. So fast a quench leaves more disorder than a real glass has, and the composition may really crystallise or unmix. VASP then calculated the cells in r²SCAN+rVV10 at one k-point, without spin. A cell counts as relaxed if no force is over 0.15 eV/Å. A learned potential proposes how the ions follow a strain or a field, and directions in which it slides are pinned. That can leave one cell's modulus a fifth too high. The moduli are Voigt's averages, an upper bound. Neighbours are counted within 1.32 times the cation's usual distance to its three nearest anions, and their means are over the cations. The mean bond length averages each kind of bond's median. The formation energy is from the elements' crystals and molecules, whose runs had their own cutoff and k-meshes, with no correction. The electrons' responses are plain r²SCAN's. The spectrum is of independent electrons on a finer mesh, with the empty bands raised by HSE06's shift. Tauc's line is fitted where α is 30,000 to 200,000 per cm, and no gap is given where it ends well below the cells' lowest transitions. The index is at 633 nm, from ε∞ in a finite field, with that spectrum's dispersion.", "check_against_measurements": {"summary": "Against measurements on dense films and bulk glasses of oxides and oxynitrides, this method's mean error, and its root-mean-square error in a change, were: density 1% low and 5% (45 cases); Young's modulus 18% low and 21% (29 cases); index 1% high and 3% (34 cases); dielectric constant κ 3% low and 37% (76 cases); Tauc gap 13% low and 23% (31 cases, and 1 with no value). Over amorphous materials of all sorts, they were 1% high and 2% for 50 bond lengths, and 1% high and 13% for 53 coordination numbers. No formation energy or thermal conductivity was compared.", "properties": {"density": {"bar": "met", "least_change_taken_as_resolved": "12%"}, "Young's modulus": {"bar": "missed, with an error in a change of 21% (23% among films), against a bar of 11% and 64% for predicting no change", "least_change_taken_as_resolved": "26%"}, "refractive index": {"bar": "missed, with an error in a change of 4.1% among films, against a bar of 3.5% and 19% for predicting no change", "least_change_taken_as_resolved": "7%"}, "dielectric constant κ": {"bar": "missed, with an error in a change of 37% (45% among films), against a bar of 15% and 90% for predicting no change", "least_change_taken_as_resolved": "57%"}, "Tauc gap": {"bar": "missed, with an error in a change of 23%, against a bar of 9% and 39% for predicting no change", "least_change_taken_as_resolved": "26%"}, "mean bond length": {"bar": "missed, with an error in a change of 2.7% among films, against a bar of 2% and 22% for predicting no change", "least_change_taken_as_resolved": "4%"}, "mean coordination number": {"bar": "missed, with an error in a change of 13% (15% among films), against a bar of 10% and 69% for predicting no change", "least_change_taken_as_resolved": "17%"}}}, "atoms_in_the_cell": {"Nb": 14, "O": 71, "Ti": 18}, "density_g_per_cm3": 3.969, "youngs_modulus_gpa": 87.3, "mean_coordination": 5.5, "mean_bond_length_angstrom": 1.947, "formation_energy_ev_per_atom": -3.063, "bulk_modulus_gpa": 75.103, "shear_modulus_gpa": 33.416, "failures": [], "structure_from_the_learned_potential": {"cubic_cell_side_angstrom": 11.1, "positions_angstrom": {"Nb": [[3.144, 2.557, 1.115], [2.733, 10.062, 10.962], [5.021, 9.723, 3.866], [10.955, 10.611, 5.85], [6.176, 1.806, 11.073], [5.024, 4.337, 9.322], [0.18, 3.805, 2.684], [10.789, 9.602, 8.877], [4.796, 5.932, 2.198], [0.453, 3.742, 10.053], [0.258, 6.632, 4.875], [0.496, 3.293, 6.342], [8.187, 4.233, 8.615], [7.923, 3.271, 5.746]], "O": [[3.28, 10.66, 6.816], [7.831, 0.325, 2.974], [0.302, 10.694, 2.398], [4.796, 8.565, 5.237], [5.573, 0.236, 4.567], [3.882, 3.794, 8.079], [5.711, 8.129, 9.552], [3.308, 6.86, 1.194], [8.282, 4.806, 4.701], [8.743, 9.619, 1.287], [2.082, 6.73, 5.33], [6.481, 10.976, 0.314], [7.176, 2.882, 1.273], [0.07, 3.073, 4.408], [10.934, 3.165, 0.784], [4.528, 5.373, 6.16], [0.892, 9.415, 7.283], [1.834, 9.012, 1.107], [10.46, 8.006, 5.468], [7.523, 9.847, 5.473], [9.503, 1.067, 1.22], [1.354, 5.233, 2.104], [1.076, 7.807, 3.237], [4.578, 3.338, 4.305], [3.893, 10.401, 9.16], [4.519, 9.418, 0.239], [9.766, 10.817, 4.447], [4.314, 6.609, 3.759], [1.317, 10.126, 4.802], [0.094, 5.132, 6.116], [9.328, 3.62, 7.152], [0.275, 5.511, 10.09], [8.9, 5.895, 9.04], [4.862, 1.936, 6.655], [1.443, 10.216, 9.533], [4.969, 1.781, 1.742], [8.257, 7.037, 2.66], [6.009, 10.31, 7.623], [2.28, 3.337, 5.973], [6.809, 3.398, 9.723], [10.098, 10.913, 10.025], [1.842, 2.652, 2.401], [2.164, 3.387, 10.806], [9.001, 5.134, 0.798], [0.723, 3.183, 8.282], [4.142, 4.177, 1.883], [7.697, 7.888, 7.528], [6.294, 9.052, 2.679], [8.302, 1.425, 6.025], [2.826, 0.747, 0.475], [6.992, 2.489, 4.183], [5.876, 7.025, 1.035], [4.199, 5.736, 10.141], [6.487, 4.907, 2.743], [8.113, 7.515, 10.881], [3.398, 10.056, 3.013], [10.876, 7.232, 0.897], [9.502, 3.42, 9.871], [10.368, 8.015, 9.498], [4.633, 3.011, 10.707], [2.839, 8.177, 9.855], [9.589, 10.146, 7.362], [8.065, 1.532, 10.493], [10.418, 5.548, 3.46], [0.194, 1.237, 6.368], [6.81, 3.815, 7.088], [3.448, 7.865, 7.321], [5.568, 0.961, 9.378], [7.682, 9.908, 9.453], [6.493, 5.625, 8.772], [9.317, 3.44, 2.566]], "Ti": [[9.533, 10.873, 2.473], [4.111, 3.554, 6.08], [7.438, 8.107, 1.563], [8.496, 10.869, 10.866], [2.696, 9.345, 7.948], [5.756, 10.146, 9.844], [5.741, 3.115, 2.949], [8.509, 5.186, 2.906], [7.711, 9.651, 7.209], [1.572, 9.666, 3.051], [3.83, 6.965, 5.743], [8.991, 2.836, 0.656], [4.662, 0.443, 7.606], [4.241, 7.523, 10.691], [7.302, 7.241, 9.154], [9.733, 6.446, 10.852], [1.4, 7.01, 1.612], [7.448, 0.455, 4.669]]}}, "structure_relaxed_by_dft": {"cubic_cell_side_angstrom": 11.133, "positions_angstrom": {"Nb": [[3.164, 2.582, 1.113], [2.746, 10.104, 10.999], [5.045, 9.737, 3.908], [10.98, 10.64, 5.862], [6.2, 1.811, 11.121], [5.058, 4.345, 9.348], [0.188, 3.817, 2.693], [10.817, 9.651, 8.915], [4.828, 5.944, 2.201], [0.454, 3.745, 10.081], [0.26, 6.651, 4.868], [0.489, 3.303, 6.364], [8.221, 4.237, 8.646], [7.95, 3.288, 5.762]], "O": [[3.314, 10.658, 6.84], [7.851, 0.316, 2.976], [0.291, 10.683, 2.381], [4.837, 8.577, 5.288], [5.585, 0.24, 4.577], [3.905, 3.873, 8.085], [5.73, 8.148, 9.577], [3.314, 6.845, 1.171], [8.3, 4.81, 4.702], [8.766, 9.653, 1.279], [2.1, 6.708, 5.271], [6.504, 11.012, 0.331], [7.203, 2.902, 1.28], [0.049, 3.101, 4.408], [10.964, 3.193, 0.78], [4.542, 5.39, 6.129], [0.892, 9.47, 7.324], [1.871, 9.034, 1.111], [10.535, 8.051, 5.472], [7.537, 9.904, 5.513], [9.528, 1.091, 1.244], [1.367, 5.268, 2.207], [1.065, 7.837, 3.229], [4.611, 3.333, 4.327], [3.896, 10.435, 9.199], [4.538, 9.436, 0.236], [9.806, 10.847, 4.442], [4.338, 6.671, 3.738], [1.311, 10.152, 4.812], [0.099, 5.142, 6.11], [9.353, 3.629, 7.166], [0.256, 5.506, 10.126], [8.936, 5.902, 9.086], [4.845, 1.939, 6.704], [1.434, 10.244, 9.589], [4.997, 1.794, 1.749], [8.262, 7.067, 2.642], [6.017, 10.328, 7.675], [2.279, 3.341, 5.992], [6.843, 3.404, 9.758], [10.103, 10.974, 10.034], [1.83, 2.658, 2.376], [2.17, 3.397, 10.84], [9.016, 5.141, 0.79], [0.697, 3.196, 8.296], [4.144, 4.182, 1.883], [7.73, 7.933, 7.568], [6.323, 9.088, 2.708], [8.321, 1.433, 6.034], [2.871, 0.742, 0.495], [7.028, 2.495, 4.191], [5.881, 7.073, 1.053], [4.287, 5.745, 10.207], [6.496, 4.918, 2.752], [8.118, 7.523, 10.916], [3.416, 10.031, 3.052], [10.926, 7.222, 0.899], [9.531, 3.42, 9.891], [10.363, 8.07, 9.554], [4.652, 2.996, 10.719], [2.862, 8.2, 9.867], [9.619, 10.171, 7.38], [8.092, 1.542, 10.53], [10.404, 5.586, 3.461], [0.188, 1.246, 6.353], [6.828, 3.812, 7.111], [3.395, 7.867, 7.308], [5.59, 0.951, 9.428], [7.689, 9.952, 9.492], [6.532, 5.63, 8.795], [9.348, 3.471, 2.567]], "Ti": [[9.557, 10.904, 2.48], [4.115, 3.567, 6.095], [7.444, 8.153, 1.564], [8.516, 10.911, 10.911], [2.702, 9.352, 7.977], [5.773, 10.172, 9.879], [5.774, 3.114, 2.959], [8.544, 5.217, 2.909], [7.734, 9.695, 7.251], [1.575, 9.682, 3.071], [3.835, 6.981, 5.725], [9.02, 2.863, 0.657], [4.669, 0.434, 7.645], [4.256, 7.549, 10.729], [7.325, 7.256, 9.183], [9.754, 6.474, 10.889], [1.423, 7.023, 1.619], [7.461, 0.469, 4.677]]}}, "run_times": ["melt and quench on the learned potential PET-MAD-S 1.6 (with VASP's single points, to correct its pressure), 6 runs (96 to 103 atoms): 5,205 to 5,904 s each on 4 vCPUs (AMD EPYC).", "r²SCAN+rVV10 relaxation in VASP, 6 runs (96 to 103 atoms): 437 to 1,441 s each on 16 vCPUs (AMD EPYC, Intel Xeon).", "r²SCAN response to a field in VASP, 4 runs (96 to 103 atoms): 1,576 to 2,802 s each on 16 vCPUs (AMD EPYC, Intel Xeon).", "r²SCAN+rVV10 force constants in VASP, 4 runs (96 to 103 atoms): 619 to 1,651 s each on 16 vCPUs (AMD EPYC, Intel Xeon).", "r²SCAN+rVV10 elastic constants in VASP, 5 runs (103 atoms): 1,748 to 3,367 s each on 16 vCPUs (AMD EPYC).", "HSE06 levels in VASP, 4 runs (96 to 103 atoms): 172 to 397 s each on 16 vCPUs (AMD EPYC, Intel Xeon).", "r²SCAN optical spectrum in VASP, 4 runs (96 to 103 atoms): 699 to 1,243 s each on 16 vCPUs (AMD EPYC, Intel Xeon).", "r²SCAN+rVV10 elastic constants in VASP, with no result: 960 s on 16 vCPUs (AMD EPYC)."]}